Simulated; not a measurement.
{"formula": "Nd3Ga3Ge2O10S3", "space_group": "P-62c", "property": "relaxed structure and ground state", "method": {"name": "LDA", "program": "our DFT code", "in_general": "The crystal is relaxed with density functional theory in our DFT code, a plane-wave PAW code, using LDA, the local density approximation, with spin. DFT starts from a learned potential's guess (PET-MAD or PET-OMat) where that lies near the starting structure, and from the starting structure too where the guess goes far. A few collinear magnetic orders are tried wherever a moment survives, and the relaxation keeps the starting symmetry unless such an order lowers it. All this is at 0 K, for perfectly ordered crystals, without zero-point energy, spin–orbit coupling, a Hubbard U or long-range dispersion forces.", "caveats": ["Holding 4f in the core can leave false steps in formation energy against La and Lu, which keep it in the valence. We haven't measured them in LDA. A frozen 4f shell overstates the lanthanides' contraction. In our r²SCAN tests against measured cells, insulators' volumes were typically 2% too large with Pr or Nd and 1 to 2% too small with Dy to Tm, against 0.5% too large with Y, La or Lu.", "Its PAW files were made for PBE, and in tests two programs' LDA formation energies typically differed by 0.01 eV per atom, and by 0.02 in oxides.", "The starting structure is from Yan et al., Dalton Transactions, 2025, doi:10.1039/d5dt01100k, with one misprinted coordinate corrected.", "Our PAW files hold the 4f electrons of Nd in the core, as those of a trivalent ion, so its 4f moments and levels are left out unless a method treats that shell by name."]}, "notes": ["Nd is calculated as trivalent, with its 4f electrons held in the core, so their moment and levels are left out. Its PAW file is pslibrary's, regenerated by Quantum ESPRESSO 7.5's atomic code with an added f projector that was set by agreement with VASP.", "Holding 4f in the core can leave false steps in formation energy against La and Lu, which keep it in the valence. We haven't measured them in LDA. A frozen 4f shell overstates the lanthanides' contraction. In our r²SCAN tests against measured cells, insulators' volumes were typically 2% too large with Pr or Nd and 1 to 2% too small with Dy to Tm, against 0.5% too large with Y, La or Lu."], "values": {"volume_Å3_per_atom": 14.67, "density_g_per_cm3": 5.62, "formation_energy_eV_per_atom": -2.366, "band_gap_eV": 3.15, "magnetic_order_without_4f_moments": "none"}, "structure": {"cell": {"a": 9.905, "c": 7.252}, "sites": [["Nd", "6h", 0.0341, 0.3854, 0.25], ["Ga", "6g", 0.8074, 0, 0], ["Ge", "4f", "1/3", "2/3", 0.0032], ["O", "2c", "1/3", "2/3", 0.25], ["O", "6g", 0.1792, 0, 0], ["O", "12i", 0.1579, 0.5005, 0.5392], ["S", "6h", 0.0209, 0.6872, 0.25]], "relaxed_in": "LDA", "starting_structure": "a measured one, from a paper's table", "before_relaxation": {"space_group": "P-62c", "cell": {"a": 10.068, "c": 7.38}, "sites": [["Nd", "6h", 0.0252, 0.3821, 0.25], ["Ga", "6g", 0.8088, 0, 0], ["Ge", "4f", "1/3", "2/3", 0.0101], ["O", "2c", "1/3", "2/3", 0.25], ["O", "6g", 0.1778, 0, 0], ["O", "12i", 0.1594, 0.5029, 0.5357], ["S", "6h", 0.0183, 0.6896, 0.25]]}}, "notes_on_the_results": {"notes": ["Relaxed Nd₃Ga₃Ge₂O₁₀S₃: space group P-62c, 42 atoms in the primitive cell, 14.67 Å³ per atom, 5.62 g/cm³", "Neighbours: Nd has 7 O at 2.31 to 2.88 Å and 2 S at 3.05 and 3.06 Å [1 more S at 3.85 Å]. Ga has 2 O at 1.84 Å (113° apart) and 2 S at 2.23 Å [GaO₂S₂ tetrahedron, angles 105 to 113°]. Ge has 4 O (3 at 1.72 and 1 at 1.79 Å) [GeO₄, with angles of 100 and 117°]. O1 has 2 Ge at 1.79 Å (180° apart) and 3 Nd at 2.88 Å. O2 has 2 Ga at 1.84 Å (127° apart) and 2 Nd at 2.62 Å. O3 has 1 Ge at 1.72 Å and 2 Nd at 2.31 and 2.41 Å. S has 2 Ga at 2.23 Å (108° apart) and 2 Nd at 3.05 and 3.06 Å. The shortest Ga–Ga distance is 3.30 Å, Nd–Ge 3.39 Å, Nd–Ga 3.52 Å, Ge–Ge 3.58 Å and Nd–Nd 3.67 Å.", "Formation energy: −2.366 eV per atom, from double hcp Nd (space group P6_3/mmc), α-Ga (space group Cmce), Ge (space group Fd-3m), O₂ molecules and orthorhombic S₈ (space group Fddd).", "Magnetism: no moments survive from a start with parallel spins. Nd's 4f moment is left out, since its 4f electrons are held in the core.", "Band gap (LDA): 3.15 eV. Whether it is direct is left open, since the calculated cell is nearly 2 copies of a smaller one, whose bands it folds together."]}, "run_times": {"this_calculation": ["The learned potential PET-OMat, first guess at the structure, which DFT may not use (42 atoms): 10 s on 4 vCPUs (Intel Xeon).", "Our DFT code, LDA single point, 2 runs (42 atoms): 44 s (80 k-points) and 2.7 min (36 k-points, spin-polarised) on 4 vCPUs (AMD EPYC).", "Our DFT code, LDA relaxation (42 atoms, 36 k-points, 8 steps): 65 s on 16 vCPUs (AMD EPYC).", "Our DFT code, LDA single point with band energies, 2 runs (42 atoms, 36 k-points): 31 s (bands at 12 k-points) and 96 s (bands at 40 k-points) on 16 vCPUs.", "Together these used 66 vCPU-minutes."]}}